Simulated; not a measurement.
{"formula": "Ba3Ca4Ag4", "space_group": "Immm", "property": "Bader charges", "method": {"name": "r²SCAN, with Bader's analysis of the density", "program": "our DFT code", "known_error": "In our tests on over 100 crystals, our DFT code's and VASP's mean charges of an element differed by 0.01 e in the median, and by about 0.3 e at most, in perchlorates, where our DFT code's match a calculation with all the electrons."}, "notes": ["Sites are numbered by element in the order of the structure's list, and are given only where an element's atoms differ by 0.05 e or more.", "A Bader charge is not an oxidation state: in a salt it's usually smaller, and in an alloy it also counts how the atoms share the space.", "Our own script averages the atoms' charges, and gives any maximum of the density on a bond between two like atoms of a non-metal or metalloid to those atoms.", "Electrons between the atoms, as in an electride, count as an atom's unless the density has a maximum there."], "values": {"mean_charges_e": {"Ba": 1.06, "Ca": 1.14, "Ag": -1.94}, "charges_of_unlike_sites_e": {"Ag1": -1.53, "Ag2": -2.34}, "mean_basin_volumes_Å3": {"Ba": 33.9, "Ca": 20.9, "Ag": 51.8}}, "structure": {"cell": {"a": 4.43, "b": 9.777, "c": 18.122}, "sites": [["Ba", "2a", 0, 0, 0], ["Ba", "4j", 0.5, 0, 0.3949], ["Ca", "8l", 0, 0.3129, 0.3256], ["Ag", "4h", 0, 0.2153, 0.5], ["Ag", "4i", 0, 0, 0.2443]], "relaxed_in": "r²SCAN", "starting_structure": "a calculated one from the Alexandria database"}, "ground_state": {"method": "r²SCAN", "program": "our DFT code", "energy_above_hull_meV_per_atom": 45, "magnetic_order": "none"}, "run_times": {"this_property": ["Our DFT code, r²SCAN single point with Bader charges (11 atoms, 225 k-points): 48 s on 4 vCPUs (AMD EPYC)."]}}